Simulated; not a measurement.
{"formula": "Al2TeSe2", "space_group": "I4_1md", "property": "point defect", "of": {"defect": "Te on Al's site"}, "method": {"name": "HSE06 supercell at one k-point, with the atoms held where r²SCAN+rVV10 left them after a search in PBEsol, and corrected for its size", "program": "VASP 6.6.1, with our DFT code for the band gap and the permittivities, and pydefect 0.10.1 for the correction", "known_error": "This sort of defect wasn't checked systematically, but donors' levels deeper than 0.1 eV were 0.3 eV from measured ones on average, and anion vacancies' 0.5 eV; it binds localised holes less deeply than our study in r²SCAN, by up to 2 eV in the widest gaps."}, "notes": ["Charges from +3 to −3 were calculated, in a supercell of 50 atoms whose images lie 10.7 Å apart. There, at one mean-value k-point, away from Γ, VASP relaxed 30 defect structures with PBEsol, and then, with r²SCAN+rVV10, the best at each charge that the defect held. A relaxation stops, often at its first step in the second functional, once it is predicted to gain under 4 meV more in the first or 8 meV in the second, and that gain is counted. One that runs out of steps may have up to 50 meV left. The size correction (after Kumagai and Oba) uses a static permittivity of 6.8 to 8.1 by axis.", "Only the nearest neighbours are listed, so longer bonds may be left out.", "The remaining notes are on the crystal's structure and ground state.", "The gap in r²SCAN+rVV10 is typically 20 to 30% too narrow, by our tests.", "With spin–orbit coupling a gap in r²SCAN+rVV10 is usually too narrow, so it needn't be nearer the real one than the gap without."], "caution": "Some of these results are doubtful; see the notes after them.", "values": {"host_band_gap_eV": 3.29, "stable_charges": [2, 1, 0, -1, -3], "transition_levels": [{"charges": "+2/+1", "above_valence_band_eV": 0.02, "below_conduction_band_eV": 3.27}, {"charges": "+1/0", "above_valence_band_eV": 0.87, "below_conduction_band_eV": 2.42}, {"charges": "0/-1", "above_valence_band_eV": 1.11, "below_conduction_band_eV": 2.18}, {"charges": "-1/-3", "above_valence_band_eV": 2.03, "below_conduction_band_eV": 1.26}]}, "structure": {"cell": {"a": 7.27, "c": 10.669}, "sites": [["Al", "8b", 0, 0.2213, 0], ["Te", "4a", 0, 0, 0.6017], ["Se", "8b", 0, 0.25, 0.2249]], "relaxed_in": "r²SCAN+rVV10", "starting_structure": "a calculated one, made by putting other elements into a structure from the Materials Project or the Crystallography Open Database and relaxing it with the learned potential PET-OMat"}, "ground_state": {"method": "r²SCAN+rVV10", "program": "our DFT code", "energy_above_hull_meV_per_atom": 0, "magnetic_order": "none"}, "notes_on_the_results": {"notes": ["VASP then ran HSE06 on eight of the defect's structures and on the perfect cell, with the atoms held. Those are the states that were stable in r²SCAN or might become so, and the hybrid hasn't tested any other charge. The valence-band top is the perfect cell's highest level, moved by r²SCAN's step from its k-point to the true top, and the gap of 3.3 eV is HSE06's by our DFT code. These values leave out spin–orbit coupling, which narrows the ground state's gap by 0.12 eV.", "As the Fermi level rises through the gap, the defect's charge goes from +2 to +1, then 0, then −1, then −3. (+2/+1) lies 0.02 eV above the valence-band top and 3.27 eV below the conduction-band bottom. (+1/0) lies 0.87 eV above the valence-band top and 2.42 eV below the conduction-band bottom. (0/−1) lies 1.11 eV above the valence-band top and 2.18 eV below the conduction-band bottom. (−1/−3) lies 2.03 eV above the valence-band top and 1.26 eV below the conduction-band bottom. It takes more than one electron at once (negative U), and there the charge −2 lies 0.14 eV higher.", "Counting from the valence-band top, the study from r²SCAN+rVV10's energies, in the same gap, has (+1/0) unsettled at 0.70 eV; (0/−1) at 1.36 eV; (−1/−3) at 2.01 eV. That study's energy at a charge of 0 isn't plain r²SCAN's, whose self-interaction tends to spread a carrier. The trapped hole's energy is taken from its orbital, as calculated in the same structure without that carrier.", "At a charge of +2, with one unpaired electron and 83% of the atoms' spin on one Te and one Se, it has 3 Se at 2.56 to 3.11 Å, where Al had 3 Se at 2.41 to 2.44 Å and 1 Te at 2.57 Å (of which 1 Te is now 3.39 Å away), and lies 0.5 Å off the site, and one Te atom has moved 1.0 Å away from the defect's site, and two Te have formed a bond of 2.78 Å. At a charge of +1, it has 3 Se at 2.77 to 3.09 Å and 2 Te at 2.85 to 3.32 Å, where Al had 3 Se at 2.41 to 2.44 Å and 1 Te at 2.57 Å, and lies 0.7 Å off the site, and 2 Te atoms have moved 0.8 Å off their sites. At a charge of 0, with one unpaired electron and 83% of the atoms' spin on one Te and one Se, it has 3 Se at 2.72 to 3.18 Å, 1 Te at 2.80 Å and 1 Al at 3.27 Å, where Al had 3 Se at 2.41 to 2.44 Å and 1 Te at 2.57 Å, and lies 0.8 Å off the site, and one Te atom has moved 0.9 Å away from the defect's site. At a charge of −1, it has 2 Se at 2.71 to 3.04 Å, 1 Te at 2.79 Å and 1 Al at 2.90 Å, where Al had 3 Se at 2.41 to 2.44 Å and 1 Te at 2.57 Å (of which 1 Se is now 3.66 Å away), and lies 1.1 Å off the site, and one Te atom has moved 1.0 Å away from the defect's site. At a charge of −3, it has 1 Al at 2.57 Å and 1 Te at 2.83 Å, where Al had 3 Se at 2.41 to 2.44 Å and 1 Te at 2.57 Å (of which 3 Se are now 3.27 to 3.92 Å away), and lies 1.7 Å off the site, and one Te atom has moved 1.9 Å away from the defect's site.", "With self-interaction taken out, the study in r²SCAN traps a hole 1.36 eV from the valence-band top, at a charge of 0. Methods can differ by half an eV or more on such a carrier, even on one structure.", "At a charge of +3 at least one starting structure didn't settle, or rearranged the whole cell, and is left out. That near the valence-band top, and at so high a charge, (+2/+1) may not lie in the gap at all, given the error of the correction for the cell's size.", "HSE06 often makes so wide a gap too narrow, by a few tenths of an eV or, in the widest, by over 2 eV, so levels may lie further from one edge or both than is given, and one just inside the true gap may be missed."]}, "run_times": {"this_property": ["Our DFT code, r²SCAN single point, 2 runs (10 atoms): 10 s (75 k-points) and 13 s (5×5×5 k-mesh) on 4 vCPUs (AMD EPYC).", "Our DFT code, r²SCAN single point with band energies, 2 runs (10 atoms, 75 k-points): 21 s (bands at 43 k-points) and 21 s (bands at 28 k-points) on 4 vCPUs (AMD EPYC).", "Our DFT code, HSE06 single point with band energies (10 atoms, 75 k-points, bands at 2 k-points): 1.7 min on 16 vCPUs (Intel Xeon).", "Our DFT code, r²SCAN single point with band energies (10 atoms, 75 k-points, bands at 4 k-points): 13 s on 4 vCPUs (Intel Xeon).", "Our DFT code, r²SCAN DFPT Γ-point phonons, permittivity and Born charges with their ground state (10 atoms, 75 k-points, further k-points of its own for the field's response): 65 s on 16 vCPUs (Intel Xeon).", "pydefect, finite-size charge corrections, 46 runs: 1 to 4 s each on 4 vCPUs, summing to 95 s.", "Its runs, timed or not, include those on the perfect crystal, and the semilocal search for the defect's structures."]}}